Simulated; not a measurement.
{"formula": "Er2ZrS5", "space_group": "Pnma", "property": "electric field gradients and quadrupole couplings", "method": {"name": "r²SCAN", "program": "our DFT code", "known_error": "In our tests on 74 crystals, 83 quadrupole couplings of various elements lay typically 10% from the measured ones, and within 25% four times in five, though small ones can be far off."}, "notes": ["The gradients are for atoms at rest. Vzz is the tensor's principal value of largest size. A coupling is the size of eQVzz/h, for the isotope's tabulated quadrupole moment Q (Stone, IAEA, INDC(NDS)-0833, 2021). A site's number counts its element's sites in the structure's order.", "Any hyperfine field from the 4f moments of Er is left out.", "The remaining notes are on the crystal's structure and ground state.", "Er is calculated as trivalent, with its 4f electrons held in the core, so their moment and levels are left out. Its PAW file is pslibrary's, regenerated with an added f projector that was set by agreement with VASP.", "The gap in r²SCAN is typically 20 to 30% too narrow, by our tests."], "caution": "Some of these results are doubtful; see the notes after them.", "values": {"sites": {"Er": {"Vzz_1e21_V_per_m2": null}, "Zr": {"Vzz_1e21_V_per_m2": 4.27, "asymmetry": 0.84, "isotope": "91Zr", "quadrupole_coupling_size_MHz": 18.2, "highest_NQR_line_MHz": 4.93}, "S1": {"Vzz_1e21_V_per_m2": 1.97, "asymmetry": 0.18, "Vzz_axis": "along b", "isotope": "33S", "quadrupole_coupling_size_MHz": 3.31, "highest_NQR_line_MHz": 1.66}, "S2": {"Vzz_1e21_V_per_m2": -1.24, "asymmetry": 0.94, "Vzz_axis": "at 34° to its shortest bond (to Zr)", "isotope": "33S", "quadrupole_coupling_size_MHz": 2.08, "highest_NQR_line_MHz": 1.19}, "S3": {"Vzz_1e21_V_per_m2": -0.93, "asymmetry": 0.45, "Vzz_axis": "at 27° to its shortest bond (to Zr)", "isotope": "33S", "quadrupole_coupling_size_MHz": 1.56, "highest_NQR_line_MHz": 0.806}, "S4": {"Vzz_1e21_V_per_m2": 2.41, "asymmetry": 0.5, "Vzz_axis": "at 88° to its shortest bond (to Zr)", "isotope": "33S", "quadrupole_coupling_size_MHz": 4.05, "highest_NQR_line_MHz": 2.11}}}, "structure": {"cell": {"a": 11.552, "b": 7.673, "c": 7.215}, "sites": [["Er", "8d", 0.1797, 0.003, 0.0178], ["Zr", "4c", 0.4946, 0.25, 0.0783], ["S", "4c", 0.2088, 0.25, 0.3058], ["S", "4c", 0.3186, 0.25, 0.828], ["S", "4c", 0.4976, 0.25, 0.4508], ["S", "8d", 0.0971, 0.037, 0.6594]], "relaxed_in": "r²SCAN", "starting_structure": "a calculated one from the Materials Project"}, "ground_state": {"method": "r²SCAN", "program": "our DFT code", "energy_above_hull_meV_per_atom": 11, "magnetic_order_without_4f_moments": "none"}, "notes_on_the_results": {"notes": ["In 10²¹ V/m², Vzz comes out as +7.5 (asymmetry 0.87) at Er. That isn't given as a value, since the 4f electrons are frozen as a round shell, which leaves out their own gradient.", "By Löwdin's projections, S1's p orbital along the axis of Vzz holds 1.57 electrons, and the two across it 1.58 each on average; S2's p orbital along the axis of Vzz holds 1.60 electrons, and the two across it 1.59 each on average; S4's p orbital along the axis of Vzz holds 1.55 electrons, and the two across it 1.58 each on average. These counts move charge from anions to cations, so they compare only between sites with like neighbours, and to about 0.03 electron. In our tests an imbalance of under 0.2 electron followed the gradient poorly.", "Where the asymmetry is near 1, Vzz's sign and axis say little."]}, "run_times": {"this_property": ["Our DFT code, r²SCAN single point with electric field gradients (32 atoms, 72 k-points): 24 s on 16 vCPUs (AMD EPYC).", "Our DFT code, r²SCAN single point (32 atoms, 72 k-points): 27 s on 16 vCPUs (AMD EPYC).", "Together these used 14 vCPU-minutes."]}}